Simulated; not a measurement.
{"formula": "SrAg2GeSe2S2", "space_group": "C2", "property": "dielectric response", "method": {"name": "r²SCAN perturbation theory, at 0 K", "program": "dft", "known_error": "In our tests against measurements, in r²SCAN, electronic permittivities over 5, in transition metals' compounds, were typically 16% too high (12 crystals), and static ones under 20 in those compounds were 13% off (10, mostly measured at room temperature)."}, "notes": ["In our tests on crystals that have gaps under 1.5 eV and no Pb or Bi, the electronic permittivity was up to 40% off.", "The indices and the reflectance, at normal incidence, hold well below the gap and above the vibrations, and the polarisability is by Clausius and Mossotti's relation. A single permittivity is a mean over directions, and the single index and the reflectance follow from the mean electronic permittivity. The principal indices are listed lowest first, and the birefringence is their spread.", "Tensors have x along a and y in the plane of a and b, and a Born tensor is that of the atom at its site's listed position, with a row for each direction of the field.", "The listed frequencies are harmonic, at Γ and transverse, with each degenerate set given once. Stability away from Γ wasn't calculated.", "The static permittivity is for a cell that keeps its shape, so it leaves out any part from a piezoelectric strain.", "The remaining notes are on the crystal's structure and ground state.", "r²SCAN puts Cu's and Ag's filled d levels too high, so such a compound's gap is typically 0.6 to 1.1 eV too narrow, and can close."], "caution": "Some of these results are doubtful; see the notes after them.", "structure": {"cell": {"a": 10.481, "b": 6.945, "c": 7.131, "beta": 131.74}, "sites": [["Ag", "4c", 0.1929, 0, 0.6766], ["Sr", "2a", 0, 1.0054, 0], ["Ge", "2b", 0, 0.4947, 0.5], ["Se", "4c", 0.1655, 0.6952, 0.8589], ["S", "4c", 0.1682, 0.3133, 0.4857]], "relaxed_in": "r²SCAN", "starting_structure": "a calculated one from the Open Quantum Materials Database"}, "values": {"static_permittivity": 14.2, "electronic_permittivity": 6.59, "ionic_permittivity": 7.59, "refractive_index": 2.57, "principal_refractive_indices": [2.405, 2.597, 2.691], "birefringence": 0.286, "reflectance_below_the_gap": 0.193, "electronic_polarisability_Å3_per_formula_unit": 30.1, "static_permittivity_tensor": [[11.8, 0, -2.9], [0, 13.5, 0], [-2.9, 0, 17.3]], "electronic_permittivity_tensor": [[6.07, 0, -0.44], [0, 7.24, 0], [-0.44, 0, 6.46]], "born_charges_e": [{"site": "Ag", "mean": 1.09, "tensor": [[0.96, -0.1, -0.35], [0.01, 1.31, 0.12], [-0.38, 0.15, 0.99]]}, {"site": "Sr", "mean": 2.72, "tensor": [[2.96, 0, 0.09], [0, 2.38, 0], [0.11, 0, 2.82]]}, {"site": "Ge", "mean": 2.75, "tensor": [[2.67, 0, 0.3], [0, 2.93, 0], [0.26, 0, 2.65]]}, {"site": "Se", "mean": -1.82, "tensor": [[-1.51, 0.28, 0.04], [0.32, -1.91, -0.38], [0.08, -0.12, -2.05]]}, {"site": "S", "mean": -2.0, "tensor": [[-2.25, 0.28, 0.12], [0.54, -2.06, -0.3], [0.11, -0.18, -1.67]]}], "infrared_active_frequencies_cm-1": [44, 48, 48, 56, 61, 70, 87, 101, 116, 129, 132, 148, 162, 164, 174, 242, 252, 254, 275, 369, 380], "permittivity_that_each_adds": [0.19, 0.73, 0.04, 0.6, 0.19, 2.61, 0.03, 0.71, 0.78, 0.13, 0.0, 0.09, 0.03, 0.03, 0.47, 0.11, 0.16, 0.2, 0.16, 0.16, 0.17], "other_optical_frequencies_cm-1": [], "highest_polar_longitudinal_frequency_cm-1": 398}, "ground_state": {"method": "r²SCAN", "program": "dft", "energy_above_hull_meV_per_atom": 7, "magnetic_order": "none"}, "notes_on_the_results": {"notes": ["The k-mesh may be coarse for the vibrations. It wasn't refined further, since a small error in their forces would change the static permittivity by under 4%.", "The least direct gap is only 0.67 eV in r²SCAN, whose gaps are usually too narrow, so the electronic permittivity and the figures that grow with it may be too large. In our tests r²SCAN's ε∞ was 7% above measurement in GaAs, but 29% in Cu₂O, whose band edge has d states.", "Of the 7.59 that the ions add to the mean permittivity, 2.61 comes from the vibration at 70 cm⁻¹ (kinetic energy 63% Sr, 15% Se and 10% Ag), 0.78 from that at 116 cm⁻¹ (58% Sr, 21% Ge and 13% S) and 0.73 from that at 48 cm⁻¹ (60% Ag, 12% Se and 11% S). The lowest vibration that adds 0.1 or more is at 44 cm⁻¹ (48% Ag, 27% Se and 17% Sr), and adds 0.19. The polar vibrations' mean frequency, weighted by what each adds and taken over inverse squares, is 74 cm⁻¹.", "The lowest optical vibration's kinetic energy is 48% Ag, 27% Se and 17% Sr, and the highest one's 69% S and 30% Ge."]}, "run_times": {"this_property": ["r²SCAN DFPT Γ-point phonons, permittivity and Born charges with their ground state (8 atoms, 192 k-points, 726-point k-mesh for the density and further k-points of its own for the field's response): 3.7 min on 16 vCPUs (Intel Xeon)."]}}